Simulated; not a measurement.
{"material": "amorphous Ge₁₁Te₈₉", "family": "selector and phase-change alloys", "design": {"base": "Te", "second": "Ge", "second_percent": 11, "third": null, "third_percent": 0, "fourth": null, "fourth_percent": 0}, "nominal_atomic_percent": {"Ge": 11.0, "Te": 89.0}, "method": "One cell of this glass, which learned potentials quenched from the melt and DFT then relaxed. One cell's values scatter about the glass's. The melts were cooled under a load, which was chosen to bring six trial glasses near their measured densities. So fast a quench leaves more disorder than a real glass has, and the composition may really crystallise or unmix. VASP then calculated the cells in r²SCAN+rVV10 at one k-point, without spin. A cell counts as relaxed if no force is over 0.15 eV/Å. A learned potential proposes how the ions follow a strain or a field, and directions in which it slides are pinned. That can leave one cell's modulus a fifth too high. The moduli are Voigt's averages, an upper bound. Neighbours are counted within 0.4 Å of the sum of their covalent radii but not across four-membered rings, and their means are over the atoms. The mean bond length averages each kind of bond's median. The formation energy is from the elements' crystals and molecules, whose runs had their own cutoff and k-meshes, with no correction. The electrons' responses are plain r²SCAN's. The spectrum is of independent electrons on a finer mesh, with the empty bands raised by HSE06's shift. Tauc's line is fitted where α is 100,000 to 400,000 per cm. The index is at 1550 nm, from that spectrum alone. The index leaves out the defects' absorption, below the Tauc gap or under 0.25 eV in r²SCAN. A nearly gapless cell's index can be a fifth from the others'.", "check_against_measurements": {"summary": "Against measurements on chalcogenide films and glasses, this method's mean error, and its root-mean-square error in a change, were: density 3% low and 4% (32 cases, and 1 with no value); Young's modulus 14% low and 20% (32 cases); index 7% high and 11% (18 cases); dielectric constant κ 4% high and 24% (8 cases, and 2 with no value); Tauc gap 22% low and 29% (27 cases). Over amorphous materials of all sorts, they were 1% high and 2% for 50 bond lengths, and 1% high and 13% for 53 coordination numbers. Between like materials the Tauc gap did no better than predicting no change. There were too few cases to judge dielectric constant κ. No formation energy or thermal conductivity was compared.", "properties": {"density": {"bar": "met", "least_change_taken_as_resolved": "10%"}, "Young's modulus": {"bar": "missed, with an error in a change of 20%, against a bar of 13% and 44% for predicting no change", "least_change_taken_as_resolved": "22%"}, "refractive index": {"bar": "missed, with an error in a change of 11%, against a bar of 3.5% and 22% for predicting no change", "least_change_taken_as_resolved": "13%"}, "mean bond length": {"bar": "missed, with an error in a change of 2.7% among films, against a bar of 2% and 22% for predicting no change", "least_change_taken_as_resolved": "4%"}, "mean coordination number": {"bar": "missed, with an error in a change of 13% (15% among films), against a bar of 10% and 69% for predicting no change", "least_change_taken_as_resolved": "17%"}}, "failed": {"Tauc gap, between like materials": "an error in a change of 29%, against a bar of 9% and 24% for predicting no change"}}, "atoms_in_the_cell": {"Ge": 11, "Te": 89}, "density_g_per_cm3": 5.495, "youngs_modulus_gpa": 17.693, "mean_coordination": 2.36, "mean_bond_length_angstrom": 2.763, "formation_energy_ev_per_atom": 0.108, "bulk_modulus_gpa": 15.808, "shear_modulus_gpa": 6.735, "failures": [], "structure_from_the_learned_potential": {"cubic_cell_side_angstrom": 15.087, "positions_angstrom": {"Ge": [[9.638, 0.717, 9.658], [1.191, 3.539, 3.764], [0.445, 8.913, 1.611], [11.956, 8.9, 13.272], [4.342, 1.504, 3.748], [14.395, 8.954, 11.95], [9.248, 12.754, 14.124], [0.7, 10.849, 8.792], [11.882, 8.127, 9.549], [7.141, 13.553, 0.52], [9.72, 3.755, 6.771]], "Te": [[0.106, 7.466, 14.546], [1.901, 8.942, 10.769], [12.487, 12.583, 1.149], [5.122, 4.998, 1.91], [1.87, 13.938, 6.351], [5.061, 5.196, 8.443], [6.232, 2.309, 2.158], [5.283, 9.657, 13.164], [7.954, 2.072, 13.888], [8.347, 14.802, 2.569], [8.887, 2.956, 4.471], [0.855, 4.721, 8.431], [11.65, 0.748, 4.235], [2.199, 1.678, 2.269], [6.719, 1.047, 6.492], [7.522, 9.735, 7.282], [10.113, 11.922, 8.754], [9.761, 3.615, 0.95], [7.926, 11.745, 11.976], [0.428, 7.251, 3.654], [12.379, 6.756, 7.433], [12.099, 3.736, 14.274], [11.985, 0.773, 8.248], [0.915, 1.089, 9.559], [10.84, 2.928, 10.746], [10.67, 13.742, 5.88], [14.474, 12.987, 7.192], [6.8, 11.06, 1.369], [4.283, 2.888, 5.968], [4.595, 13.68, 1.498], [9.35, 8.812, 9.83], [6.652, 13.905, 10.54], [4.593, 3.897, 10.891], [10.059, 0.223, 13.409], [0.714, 13.026, 10.947], [0.248, 2.341, 5.91], [7.999, 13.736, 7.998], [8.639, 4.022, 11.894], [5.961, 8.039, 11.051], [9.194, 9.067, 13.369], [0.297, 13.796, 14.941], [13.185, 10.372, 9.904], [9.2, 12.32, 3.908], [11.293, 4.128, 3.478], [14.575, 4.891, 2.348], [14.563, 1.174, 11.978], [7.884, 2.785, 8.388], [12.021, 6.667, 11.67], [2.541, 10.539, 1.614], [6.683, 6.142, 5.469], [4.415, 13.477, 13.57], [14.377, 0.473, 3.973], [3.628, 1.274, 10.178], [9.336, 10.032, 0.909], [11.512, 13.651, 10.376], [10.914, 0.409, 1.158], [13.166, 10.01, 2.114], [1.427, 4.801, 11.531], [10.512, 6.991, 3.78], [1.925, 4.355, 14.362], [12.266, 3.377, 7.02], [8.522, 6.182, 9.418], [1.201, 12.998, 2.309], [4.916, 14.172, 4.461], [2.349, 0.162, 13.57], [0.434, 8.778, 7.037], [4.351, 8.342, 4.98], [3.346, 12.02, 7.717], [3.111, 5.076, 4.592], [13.553, 1.575, 0.089], [9.939, 9.689, 5.123], [11.986, 12.361, 13.517], [7.837, 6.462, 2.86], [4.199, 2.888, 13.918], [3.433, 7.641, 13.915], [3.613, 12.995, 10.371], [5.076, 9.352, 8.81], [12.696, 9.505, 6.012], [2.716, 6.692, 8.179], [9.381, 6.456, 6.644], [1.166, 10.887, 12.713], [4.038, 7.881, 1.5], [13.886, 11.723, 4.61], [1.843, 9.892, 4.88], [6.182, 4.938, 14.345], [13.871, 3.893, 11.647], [6.076, 10.486, 5.013], [12.371, 7.152, 0.199], [9.226, 6.219, 0.03]]}}, "structure_relaxed_by_dft": {"cubic_cell_side_angstrom": 15.429, "positions_angstrom": {"Ge": [[10.746, 0.706, 9.347], [1.608, 3.735, 3.905], [15.421, 8.911, 1.688], [12.216, 8.879, 13.984], [4.877, 1.67, 3.707], [14.796, 8.983, 12.355], [8.896, 12.85, 14.248], [0.583, 11.057, 9.136], [12.021, 8.441, 10.028], [6.283, 13.246, 1.275], [9.868, 4.151, 6.955]], "Te": [[15.287, 7.404, 15.012], [1.805, 8.98, 10.867], [13.028, 12.417, 0.432], [5.291, 5.259, 1.79], [1.908, 14.134, 6.64], [4.877, 5.33, 8.441], [6.724, 1.938, 1.832], [5.424, 9.691, 13.433], [7.92, 2.235, 13.965], [8.083, 14.966, 2.123], [9.289, 3.008, 4.704], [0.285, 5.204, 7.367], [12.064, 0.456, 3.518], [2.552, 1.744, 2.498], [7.348, 1.333, 6.631], [7.201, 10.199, 7.712], [10.708, 12.272, 8.918], [10.639, 3.491, 1.288], [7.931, 11.957, 11.786], [0.224, 7.372, 3.832], [12.599, 7.21, 7.839], [12.769, 3.745, 14.813], [12.597, 1.299, 7.589], [1.302, 1.581, 9.613], [11.345, 2.457, 11.4], [11.228, 14.353, 5.742], [14.785, 13.312, 7.346], [6.912, 10.779, 1.918], [5.016, 3.315, 5.722], [4.151, 13.339, 2.819], [9.468, 9.111, 10.124], [7.146, 14.254, 10.567], [4.702, 4.176, 10.968], [9.513, 15.308, 13.149], [0.85, 13.176, 11.548], [0.972, 2.806, 6.289], [8.832, 14.251, 8.094], [9.15, 3.881, 11.992], [6.003, 8.083, 11.315], [9.431, 8.886, 14.225], [0.85, 13.881, 15.076], [13.413, 10.66, 10.386], [9.493, 12.589, 4.333], [11.563, 4.542, 3.752], [15.126, 4.888, 2.567], [15.176, 1.259, 11.881], [8.15, 3.071, 8.658], [12.304, 6.882, 12.078], [2.068, 10.527, 1.646], [6.825, 6.883, 5.463], [5.281, 13.563, 14.288], [14.795, 0.488, 3.583], [3.931, 1.563, 10.402], [9.495, 10.372, 1.2], [12.242, 14.121, 10.293], [10.956, 0.077, 0.11], [13.174, 10.236, 2.174], [1.338, 5.153, 12.399], [10.632, 7.303, 3.868], [2.082, 3.994, 14.788], [12.371, 4.107, 7.731], [8.65, 6.518, 9.533], [0.386, 13.595, 2.394], [5.136, 14.806, 4.93], [3.197, 15.313, 14.713], [0.286, 9.103, 7.24], [4.045, 8.875, 5.034], [3.451, 12.412, 8.206], [3.562, 5.387, 4.414], [13.454, 0.955, 14.864], [10.008, 10.159, 5.516], [11.429, 12.078, 13.588], [7.969, 6.562, 2.809], [4.538, 2.971, 13.992], [3.256, 8.095, 14.218], [3.465, 13.542, 10.778], [4.878, 9.536, 9.244], [12.971, 9.76, 6.249], [2.571, 6.839, 8.133], [9.367, 6.839, 6.726], [1.483, 10.828, 13.034], [3.694, 8.159, 1.542], [14.143, 12.007, 4.884], [1.514, 10.256, 4.882], [6.434, 5.005, 14.54], [14.319, 3.927, 11.959], [5.581, 11.105, 5.63], [12.477, 6.813, 0.31], [9.512, 6.264, 0.037]]}}, "run_times": ["melt and quench on a learned NEP in LAMMPS, and an anneal on PET-MAD-S 1.6, 6 runs (100 atoms): 949 to 1,029 s each on 4 vCPUs (AMD EPYC).", "r²SCAN+rVV10 relaxation in VASP, 6 runs (100 atoms): 738 to 3,631 s each on 16 vCPUs (AMD EPYC, Intel Xeon).", "a step, with no result, 4 runs: 70 to 111 s each on 16 vCPUs (AMD EPYC, Intel Xeon).", "r²SCAN+rVV10 elastic constants in VASP, 6 runs (100 atoms): 1,123 to 2,410 s each on 16 vCPUs (AMD EPYC, Intel Xeon).", "HSE06 levels in VASP, 4 runs (100 atoms): 155 to 273 s each on 16 vCPUs (AMD EPYC, Intel Xeon).", "r²SCAN optical spectrum in VASP, 4 runs (100 atoms): 601 to 811 s each on 16 vCPUs (AMD EPYC, Intel Xeon)."]}